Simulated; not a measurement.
{"formula": "K2NaLiTe2", "space_group": "Ibam", "property": "electric field gradients and quadrupole couplings", "method": {"name": "r²SCAN+rVV10", "program": "dft", "known_error": "In our tests on 74 crystals, 83 quadrupole couplings of various elements lay typically 10% from the measured ones, and within 25% four times in five, though small ones can be far off."}, "notes": ["The gradients are for atoms at rest. Vzz is the tensor's principal value of largest size. A coupling is the size of eQVzz/h, for the isotope's tabulated quadrupole moment Q (Stone, IAEA, INDC(NDS)-0833, 2021).", "Spin–orbit coupling is left out, which can move the gradients at and beside Te. In our tests it moved some heavy elements' by next to nothing, and Bi's in Bi₂Se₃ by over half.", "The remaining notes are on the crystal's structure and ground state.", "The gap in r²SCAN+rVV10 is typically 20 to 30% too narrow, by our tests.", "With spin–orbit coupling a gap in r²SCAN+rVV10 is usually too narrow, so it needn't be nearer the real one than the gap without."], "structure": {"cell": {"a": 6.986, "b": 15.762, "c": 6.945}, "sites": [["K", "8j", 0.2474, 0.1707, 0], ["Na", "4a", 0, 0, 0.25], ["Li", "4b", 0.5, 0, 0.25], ["Te", "8j", 0.231, 0.3938, 0]], "relaxed_in": "r²SCAN+rVV10", "starting_structure": "a calculated one from the Alexandria database"}, "values": {"sites": {"K": {"Vzz_1e21_V_per_m2": 0.72, "asymmetry": 0.25, "isotope": "39K", "quadrupole_coupling_size_MHz": 1.05, "highest_NQR_line_MHz": 0.528}, "Na": {"Vzz_1e21_V_per_m2": -0.31, "asymmetry": 0.68, "Vzz_axis": "along a", "isotope": "23Na", "quadrupole_coupling_size_MHz": 0.78, "highest_NQR_line_MHz": 0.419}, "Li": {"Vzz_1e21_V_per_m2": -0.017, "asymmetry": 0.56, "isotope": "7Li", "quadrupole_coupling_size_MHz": 0.016, "highest_NQR_line_MHz": 0.009}, "Te": {"Vzz_1e21_V_per_m2": 3.28, "asymmetry": 0.24}}}, "ground_state": {"method": "r²SCAN+rVV10", "program": "dft", "energy_above_hull_meV_per_atom": 16, "magnetic_order": "none"}, "run_times": {"this_property": ["r²SCAN+rVV10 single point with electric field gradients (12 atoms, 120 k-points): 36 s on 4 vCPUs (Intel Xeon)."]}}